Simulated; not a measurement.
{"formula": "HfTiN2", "space_group": "I4_1/amd", "property": "shifts of the vibrations at Γ with pressure", "method": {"name": "harmonic modes at Γ, from force constants by perturbation theory in r²SCAN, in cells with 2% less and more volume, with the shape and atoms relaxed", "program": "The DFT code, with our own scripts for the modes and their slopes", "known_error": "In our only test on a metal, Sb, the slope was nearly twice the measured one, while in 14 insulators without moments, half of 62 measured slopes, all under 10 cm⁻¹ per GPa, were met within 0.4."}, "notes": ["A Grüneisen parameter is −d ln ν/d ln V, and a slope is that times the frequency over the bulk modulus, both at zero pressure and 0 K.", "In our tests, two codes' Grüneisen parameters differed by up to 0.15 for lines above 170 cm⁻¹, and mostly by up to 0.4 for those from 90 to 150, and none under 90 was compared. For a line near 90 cm⁻¹ that pressure softens fast, they were −5.9 and −4.4.", "In our tests on 20 non-magnetic metals in r²SCAN, 1.5 times the k-points along each axis changed the highest line's Grüneisen parameter by 3% or less in 18, and by 10 and 14% in the other two.", "The k-points can move a metal's low modes far: in our tests a denser mesh raised one by half in one metal, and made a large imaginary one real in another.", "The values leave out spin–orbit coupling."], "caution": "Some of these results are doubtful; see the notes after them.", "values": {"highest_mode_slope_cm-1_per_GPa": 3.7, "highest_mode_gruneisen_parameter": 1.83, "least_gruneisen_parameter_of_modes_from_50_cm-1": 1.1, "modes": [{"frequency_cm-1": 128, "symmetry": "B1g", "allowed_in": "Raman", "gruneisen_parameter": 4.1, "slope_cm-1_per_GPa": 1.9, "kinetic_energy_and_motion": "Ti 50%, Hf 50%"}, {"frequency_cm-1": 143, "symmetry": "A2u", "allowed_in": "infrared", "gruneisen_parameter": 3.5, "slope_cm-1_per_GPa": 1.8, "kinetic_energy_and_motion": "Ti 73%, Hf 25%"}, {"frequency_cm-1": 162, "symmetry": "Eg", "allowed_in": "Raman", "gruneisen_parameter": 1.1, "slope_cm-1_per_GPa": 0.6, "kinetic_energy_and_motion": "Hf 98%"}, {"frequency_cm-1": 216, "symmetry": "B1g", "allowed_in": "Raman", "gruneisen_parameter": 1.88, "slope_cm-1_per_GPa": 1.5, "kinetic_energy_and_motion": "Hf 50%, Ti 49%"}, {"frequency_cm-1": 225, "symmetry": "Eu", "allowed_in": "infrared", "gruneisen_parameter": 1.3, "slope_cm-1_per_GPa": 1.1, "kinetic_energy_and_motion": "Ti 67%, Hf 26%"}, {"frequency_cm-1": 247, "symmetry": "Eg", "allowed_in": "Raman", "gruneisen_parameter": 1.39, "slope_cm-1_per_GPa": 1.2, "kinetic_energy_and_motion": "Ti 97%"}, {"frequency_cm-1": 465, "symmetry": "Eu", "allowed_in": "infrared", "gruneisen_parameter": 1.68, "slope_cm-1_per_GPa": 2.8, "kinetic_energy_and_motion": "N 87%; stretches Ti–N"}, {"frequency_cm-1": 467, "symmetry": "Eg", "allowed_in": "Raman", "gruneisen_parameter": 1.66, "slope_cm-1_per_GPa": 2.8, "kinetic_energy_and_motion": "N 97%; stretches Ti–N"}, {"frequency_cm-1": 487, "symmetry": "A2u", "allowed_in": "infrared", "gruneisen_parameter": 2.15, "slope_cm-1_per_GPa": 3.8, "kinetic_energy_and_motion": "N 87%; stretches Ti–N and Hf–N"}, {"frequency_cm-1": 512, "symmetry": "B1g", "allowed_in": "Raman", "gruneisen_parameter": 1.71, "slope_cm-1_per_GPa": 3.2, "kinetic_energy_and_motion": "N 99%; stretches Hf–N and Ti–N"}, {"frequency_cm-1": 515, "symmetry": "B2u", "allowed_in": "neither Raman nor infrared", "gruneisen_parameter": 1.59, "slope_cm-1_per_GPa": 3.0, "kinetic_energy_and_motion": "N 100%; stretches Hf–N and Ti–N"}, {"frequency_cm-1": 525, "symmetry": "A1g", "allowed_in": "Raman", "gruneisen_parameter": 1.62, "slope_cm-1_per_GPa": 3.1, "kinetic_energy_and_motion": "N 100%; stretches Hf–N and Ti–N"}, {"frequency_cm-1": 543, "symmetry": "Eu", "allowed_in": "infrared", "gruneisen_parameter": 1.93, "slope_cm-1_per_GPa": 3.8, "kinetic_energy_and_motion": "N 95%; stretches Hf–N"}, {"frequency_cm-1": 556, "symmetry": "Eg", "allowed_in": "Raman", "gruneisen_parameter": 1.83, "slope_cm-1_per_GPa": 3.7, "kinetic_energy_and_motion": "N 98%; stretches Hf–N"}], "bulk_modulus_GPa": 278, "percent_change_of_axes_for_1_percent_of_volume": {"a": 0.33, "c": 0.34}}, "structure": {"origin_choice": 2, "cell": {"a": 4.407, "c": 8.779}, "sites": [["Hf", "4a", 0, 0.75, 0.125], ["Ti", "4b", 0, 0.25, 0.375], ["N", "8e", 0, 0.25, 0.1267]], "relaxed_in": "r²SCAN", "starting_structure": "a calculated one from the Alexandria database"}, "ground_state": {"method": "r²SCAN", "program": "dft", "energy_above_hull_meV_per_atom": 39, "magnetic_order": "none"}, "notes_on_the_results": {"notes": ["If it's really a metal, free electrons largely hide the infrared lines.", "A separate calculation of its harmonic spectrum, by frozen waves, found no imaginary mode at its own wavevectors."]}, "run_times": {"this_property": ["r²SCAN relaxation in a fixed cell, 7 runs (8 atoms, 1,024 k-points): from 7 s (1 step) to 10 s (2 steps) on 16 vCPUs (AMD EPYC), summing to 59 s.", "r²SCAN DFPT Γ-point phonons with their ground state, 3 runs (8 atoms, 1,024 k-points): 5.5 to 6.9 min each on 16 vCPUs (AMD EPYC), summing to 18 min.", "Together these used 5.2 vCPU-hours."]}}